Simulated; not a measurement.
{"formula": "Rh2S3", "space_group": "R-3c", "property": "electric field gradients and quadrupole couplings", "method": {"name": "r²SCAN", "program": "dft", "known_error": "In our tests on 74 crystals, 83 quadrupole couplings of various elements lay typically 10% from the measured ones, and within 25% four times in five, though small ones can be far off."}, "notes": ["The gradients are for atoms at rest. Vzz is the tensor's principal value of largest size. A coupling is the size of eQVzz/h, for the isotope's tabulated quadrupole moment Q (Stone, IAEA, INDC(NDS)-0833, 2021)."], "structure": {"cell": {"a": 5.98, "c": 15.823}, "sites": [["Rh", "12c", 0, 0, 0.1502], ["S", "18e", 0.3003, 0, 0.25]], "relaxed_in": "r²SCAN", "starting_structure": "a calculated one from the Materials Project"}, "values": {"sites": {"Rh": {"Vzz_1e21_V_per_m2": 1.23, "asymmetry": 0.0}, "S": {"Vzz_1e21_V_per_m2": -5.46, "asymmetry": 0.18, "Vzz_axis": "at 71° to its shortest bond (to Rh)", "isotope": "33S", "quadrupole_coupling_size_MHz": 9.15, "highest_NQR_line_MHz": 4.6}}}, "ground_state": {"method": "r²SCAN", "program": "dft", "energy_above_hull_meV_per_atom": 0, "magnetic_order": "none"}, "notes_on_the_results": {"notes": ["By Löwdin's projections, S's p orbital along the axis of Vzz holds 1.56 electrons, and the two across it 1.43 each on average. These counts move charge from anions to cations, so they compare only between sites with like neighbours, and to about 0.03 electron. In our tests an imbalance of under 0.2 electron followed the gradient poorly.", "The remaining notes are on the crystal's structure and ground state.", "At its size, the gap in r²SCAN is typically 20 to 40% too narrow, by our tests, and can be under half the real one."]}, "run_times": {"this_property": ["r²SCAN single point with electric field gradients (10 atoms, 320 k-points): 9 s on 4 vCPUs (AMD EPYC).", "r²SCAN single point (10 atoms, 320 k-points): 14 s on 4 vCPUs (AMD EPYC).", "Together these used 92 vCPU-seconds."]}}